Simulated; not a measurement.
{"formula": "LiCa2LaTe4", "space_group": "P2/m", "property": "effective masses", "method": {"name": "r²SCAN+rVV10 without spin–orbit coupling or phonons, as the bare bands' conductivity masses, averaged over each edge's carriers at 300 K", "program": "The DFT code and BoltzTraP2 26.3.1", "known_error": "In our tests against HSE06 with spin–orbit coupling, r²SCAN's mean masses were 8% off for the electrons of 12 semiconductors and 13% off for the holes of nine, which were mostly too light."}, "notes": ["A carrier's mass is the harmonic mean over directions.", "The distance to the next band is the least at one k-point, among the states within 0.1 eV of the edge.", "Spin–orbit coupling on its heavy atoms can change the masses markedly.", "The remaining notes are on the crystal's structure and ground state.", "Without spin–orbit coupling, a narrow gap in r²SCAN+rVV10 of a compound of Sb, Te, Hg or Tl can be too wide as well as too narrow.", "With spin–orbit coupling a gap in r²SCAN+rVV10 is usually too narrow, so it needn't be nearer the real one than the gap without."], "values": {"electron_mass_mₑ": 0.43, "electron_masses_by_direction_mₑ": {"along [101]": 0.29, "along b": 0.3, "along [10−1]": 4.2}, "electron_density_of_states_mass_mₑ": 0.68, "effective_density_of_conduction_states_at_300_K_per_cm3": 1.4e+19, "conduction_bottom_at": "Γ", "distance_to_the_next_conduction_band_eV": 1.36, "hole_mass_mₑ": 0.75, "hole_masses_by_direction_mₑ": {"at 6° from the normal to the bc plane": 0.45, "at 6° from c": 1.0, "along b": 1.3}, "hole_density_of_states_mass_mₑ": 0.92, "effective_density_of_valence_states_at_300_K_per_cm3": 2.2e+19, "valence_top_at": "Γ", "distance_to_the_next_valence_band_eV": 0.0}, "structure": {"cell": {"a": 7.699, "b": 4.524, "c": 7.768, "beta": 109.02}, "sites": [["Li", "1a", 0, 0, 0], ["Ca", "1f", 0, 0.5, 0.5], ["Ca", "1g", 0.5, 0, 0.5], ["La", "1e", 0.5, 0.5, 0], ["Te", "2m", 0.2423, 0, 0.7502], ["Te", "2n", 0.2464, 0.5, 0.2492]], "relaxed_in": "r²SCAN+rVV10", "starting_structure": "a calculated one from the Alexandria database"}, "ground_state": {"method": "r²SCAN+rVV10", "program": "dft", "energy_above_hull_meV_per_atom": 36, "magnetic_order": "none"}, "run_times": {"this_property": ["r²SCAN+rVV10 single point with band energies, 5 runs (8 atoms, 36 k-points): from 5 s (bands at 254 k-points) to 16 s (bands at 320 k-points) on 16 vCPUs, summing to 54 s.", "r²SCAN+rVV10 single point with band energies (8 atoms, 36 k-points, bands at 52 k-points): 24 s on 4 vCPUs (Intel Xeon).", "BoltzTraP2, band interpolation and Boltzmann transport (8 atoms, 5 bands, 634 irreducible k-points): 35 s on 4 vCPUs (AMD EPYC).", "Together these used 18 vCPU-minutes."]}}